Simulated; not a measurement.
{"formula": "BaPbP2O7", "space_group": "Pnma", "property": "band gap under pressure", "method": {"name": "r²SCAN, from cells of slightly less and more volume with the shape and atoms relaxed, at 0 K", "program": "dft", "known_error": "In our tests of r²SCAN on nine mostly stiff crystals without moments, the gap's dE/d ln V was on average 1.0 eV from the measured one and its dE/dP 7 meV per GPa, though a soft crystal's error per GPa can be many times that."}, "notes": ["The slopes leave out spin–orbit coupling, which can change them.", "The remaining notes are on the crystal's structure and ground state.", "The gap in r²SCAN is typically 20 to 30% too narrow, by our tests.", "With spin–orbit coupling a gap in r²SCAN is usually too narrow, so it needn't be nearer the real one than the gap without."], "caution": "Some of these results are doubtful; see the notes after them.", "values": {"gap_slope_with_pressure_meV_per_GPa": 50.2, "gap_slope_with_log_volume_eV": -3.13, "least_direct_gap_slope_with_log_volume_eV": -3.64, "hydrostatic_bulk_modulus_GPa": 62.2}, "structure": {"cell": {"a": 9.132, "b": 5.63, "c": 13.458}, "sites": [["Ba", "4c", 0.1582, 0.25, 0.2397], ["Pb", "4c", 0.1367, 0.25, 0.9116], ["P", "4c", 0.0429, 0.25, 0.6799], ["P", "4c", 0.2827, 0.25, 0.5342], ["O", "4c", 0.1142, 0.25, 0.5704], ["O", "4c", 0.2768, 0.25, 0.4217], ["O", "4c", 0.3785, 0.25, 0.8366], ["O", "8d", 0.0931, 0.0277, 0.735], ["O", "8d", 0.1434, 0.5261, 0.0742]], "relaxed_in": "r²SCAN", "starting_structure": "a calculated one from the Materials Project"}, "ground_state": {"method": "r²SCAN", "program": "dft", "energy_above_hull_meV_per_atom": 0, "band_gap_eV": 5.08, "band_gap_with_spin_orbit_eV": 4.56, "magnetic_order": "none"}, "notes_on_the_results": {"notes": ["With 2% less and more volume (steps of 0.02 in ln V), and the shape and atoms relaxed, the pressure changes by +1.28 and −1.20 GPa, which is a bulk modulus of 62.2 GPa. Each 1% of volume changes a by 0.27%, b by 0.39% and c by 0.35%.", "The r²SCAN gap changes by +61 meV when squeezed and by −64 meV when stretched, so dE/d ln V is −3.13 eV and dE/dP is 50.2 meV per GPa.", "The least direct gap changes by +70 meV when squeezed and by −76 meV when stretched, so its dE/d ln V is −3.64 eV and its dE/dP is 58.4 meV per GPa.", "Its elastic constants didn't settle whether the structure is mechanically stable, and these results are for it with its symmetry kept.", "The remaining notes are on the crystal's structure and ground state.", "The ground state's band edges weren't searched for again with spin–orbit coupling, so its gap with that may be too wide."]}, "run_times": {"this_property": ["r²SCAN relaxation in a fixed cell, 8 runs (44 atoms, 60 k-points): from 28 s (4 steps) to 1.7 min (7 steps) on 16 vCPUs, summing to 7.8 min.", "r²SCAN single point with band energies, 3 runs (44 atoms, 16 k-points, bands at 29 k-points): 19 to 23 s each on 16 vCPUs, summing to 63 s.", "Together these used 2.4 vCPU-hours."]}}